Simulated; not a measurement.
{"formula": "Rb6ZnCoO5", "space_group": "Cm", "property": "magnetic ground state among collinear orders", "method": {"name": "r²SCAN+U (U = 2.3 eV on Co)", "program": "dft", "known_error": "On oxides and halides with a U in our tests, it told rightly whether a magnet has a net moment or is an antiferromagnet in 158 of 184, missed measured ordered moments by 0.3 μB on average, and gave an order to 10 of 11 that really have none. Its competing phases and elements may have used any of our builds. Put on one zero, their energies agreed within 0.13 meV per atom in nine of ten, but about one magnetic run in fifty ended in another state."}, "notes": ["The moments are spins alone, and a site's is that within a sphere whose radius is about 0.4 of its atom's shortest bond.", "A label such as O1 counts that element's sites, in the structure's order.", "In our tests on oxides, the gap in r²SCAN with a U missed measured ones by 0.5 eV on average, and was about as often too wide as too narrow."], "caution": "Some of these results are doubtful; see the notes after them.", "structure": {"cell": {"a": 7.105, "b": 11.893, "c": 6.874, "beta": 93.78}, "sites": [["Rb", "2a", 0, 0, 0], ["Rb", "2a", 0.2893, 0, 0.6365], ["Rb", "4b", 0.1398, 0.2895, 0.8273], ["Rb", "4b", 0.1435, 0.264, 0.3353], ["Zn", "2a", 0.8337, 0, 0.5229], ["Co", "2a", 0.4281, 0, 0.1487], ["O", "2a", 0.5909, 0, 0.3873], ["O", "4b", 0.3441, 0.136, 0.0573], ["O", "4b", 0.446, 0.3638, 0.6063]], "relaxed_in": "r²SCAN+U (U = 2.3 eV on Co)", "starting_structure": "a calculated one from the Open Quantum Materials Database"}, "values": {"magnetic_order": "ferromagnetic", "kind_of_order_is_decided_in_this_method": false, "net_moment_μB_per_formula_unit": 3.0, "magnetisation_T": 0.12, "site_moments_μB": {"Co": 2.36, "O1": 0.07, "O2": 0.16}, "list_of_orders": [{"order": "spins opposed in none of the Co–Co pairs at 6.87 Å and half at 6.93 Å", "energy_meV_per_magnetic_atom": -0.3}, {"order": "spins opposed in all of the Co–Co pairs at 6.87 Å and half at 6.93 Å", "energy_meV_per_magnetic_atom": -0.2}, {"order": "spins opposed in all of the Co–Co pairs at 6.87 Å and none at 6.93 Å", "energy_meV_per_magnetic_atom": -0.1}, {"order": "spins opposed in none of the Co–Co pairs at 6.87 Å and all at 6.93 Å", "energy_meV_per_magnetic_atom": -0.1}, {"order": "parallel spins", "energy_meV_per_magnetic_atom": 0}]}, "ground_state": {"method": "r²SCAN+U", "program": "dft", "energy_above_hull_meV_per_atom": 1}, "notes_on_the_results": {"notes": ["By their coarse meshes of k-points, the list's energies can be several meV off.", "The lowest orders that were compared lie within 1 meV per magnetic atom of each other, so in this method the crystal would order only below about 10 K, if at all, unless other pairs of spins couple more strongly.", "The magnetic order is undecided, since the lowest states are too close to rank with confidence. One of them has opposed spins and no net moment, and the values are for another.", "No state is clearly lower than this one, of those found from seven collinear starts. The list's distances and energies, per Co, are from rougher runs with fewer k-points, on the structure relaxed from parallel spins. With the full k-points, and relaxed only where that promised a gain, the best other state lies 0.2 meV per Co lower. That is so slight that parallel spins are shown by convention. The gap depends on the order: in r²SCAN+U and on the same k-points, another state, with opposed spins and no net moment, has a gap that is 0.11 eV wider. The list leaves out further states, from 0.0 up.", "The electrons with a U may settle in several states, and this is the lowest that a search found in this cell."]}}